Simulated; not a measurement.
{"material": "amorphous Al₀.₅Sc₀.₅O₁.₂₉N₀.₁₄ on GaN", "family": "amorphous insulators on GaN and silicon carbide", "design": {"channel": "GaN", "host": "Sc", "guest": "Al", "share": 0.5, "nitrogen": 0.1}, "what": "one periodic stack of amorphous Al₀.₅Sc₀.₅O₁.₂₉N₀.₁₄ and GaN(0001), with two interfaces", "formula": "Al25Ga120Sc25H18N128O72", "method": "Quenched from the melt with the learned potential PET-MAD, and partly relaxed in r²SCAN with the channel's inner planes held. The barriers use this stack's line-up, HSE06 edges for the channel, and dielectric-dependent PBE0 edges for the vibrating glass. The channel is two mirrored halves, whose backs are capped with hydrogen and face each other across a gap.", "check_against_measurements": {"summary": "Barriers for holes were compared with 18 photoemission values from three groups, mostly of simple oxides on GaN. A change of insulator within one group's values was 0.63 eV off, against 1.03 eV for predicting no change, but among the metal oxides alone it was hardly better than predicting no change. Barriers for electrons failed the same check (1.6 eV off, no better than no change), and oxynitrides, the interface's own dipole and the other properties are unchecked.", "properties": {"barrier for holes": {"bar": "missed, with an error in a change of 0.63 eV, where 0.5 was allowed and predicting no change gives 1.03", "least_change_taken_as_resolved": "0.65 eV"}}, "failed": {"barrier for electrons": "an error in a change of 1.63 eV, against a bar of 0.50 and 1.60 for predicting no change"}}, "known_limit": "Against 12 measured cases on GaN and SiC, ten of this method's conduction edges were within about 0.8 eV, as often high as low. MgO's was about 3 eV too low, and that of an oxide of Al and Ti 1.5 eV too high. So a change in the barrier for electrons between insulators was no better than predicting none.", "caveats": ["By our own rule, a cell is partly crystallised if its cations' strongest Bragg peak is over half a perfect crystal's. Glassy ones have 0.15 to 0.4 of it, and some lie between.", "The hybrid's gaps of these glasses can miss those of real films by about 2 eV either way. Silica's is 9.9 eV against a measured 8.9 (Afanas'ev and Stesmans, 2000), and MgO's barriers on GaN are 2.3 eV for holes and 0.1 for electrons, against a measured 1.2 and 2.8 (Supardan and colleagues, 2019)."], "against_photoemission": "This very pair wasn't compared. In the check's Al₂O₃ on GaN, the insulator's conduction edge over the channel's valence edge is 0.13 eV above the median of 3 series of measurements (whose values span 0.8 eV), and the barrier for holes is within 0.1 eV of the median of 2 series of measurements (whose values span 0.8 eV). In the check's Al₀.₆₄Ti₀.₃₆O₁.₆₈ on GaN, the insulator's conduction edge over the channel's valence edge is 1.55 eV above one group's measured value, and the barrier for holes is 0.66 eV above one group's measured value. Nitrogen moves the valence edge, and this design may miss by another amount.", "quench_ps": 13.8, "partly_crystallised": false, "strongest_bragg_peak_of_the_cations": 0.277, "barriers_ev": {"electrons": 1.738, "holes": 0.861}, "r2scan_gap_at_one_k_point_ev": 1.801, "largest_force_left_ev_angstrom": 0.062, "structure_from_learned_potential": {"lattice_angstrom": [[9.567, 5.524, 0.0], [-9.567, 5.524, 0.0], [0.0, 0.0, 45.822]], "sites_fractional": [["Ga", 0.0057, 0.504, 0.6126], ["Ga", 0.1686, 0.8334, 0.6125], ["Ga", 0.0036, 0.9963, 0.6124], ["Ga", 0.1666, 0.3312, 0.6133], ["Ga", 0.3343, 0.6659, 0.6112], ["Ga", 0.3326, 0.1642, 0.6126], ["Ga", 0.4983, 0.5003, 0.6153], ["Ga", 0.6671, 0.8287, 0.6092], ["Ga", 0.501, 0.9997, 0.6113], ["Ga", 0.6667, 0.3309, 0.6121], ["Ga", 0.8319, 0.6631, 0.6124], ["Ga", 0.834, 0.1657, 0.6106], ["N", 0.1691, 0.6681, 0.5982], ["N", 0.3338, 0.9994, 0.5981], ["N", 0.167, 0.1649, 0.5984], ["N", 0.332, 0.4977, 0.5987], ["N", 0.5001, 0.8325, 0.5974], ["N", 0.4994, 0.3335, 0.5995], ["N", 0.6649, 0.6607, 0.5976], ["N", 0.8368, 0.9985, 0.5983], ["N", 0.6682, 0.1665, 0.5973], ["N", 0.8358, 0.4981, 0.5989], ["N", 0.0001, 0.8292, 0.5984], ["N", 0.002, 0.335, 0.5988], ["Ga", 0.1669, 0.667, 0.5555], ["Ga", 0.3332, 0.0001, 0.5556], ["Ga", 0.1669, 0.1666, 0.5558], ["Ga", 0.3335, 0.4993, 0.5561], ["Ga", 0.4996, 0.8333, 0.5551], ["Ga", 0.4997, 0.3338, 0.5564], ["Ga", 0.666, 0.6647, 0.5555], ["Ga", 0.8344, 1.0, 0.5554], ["Ga", 0.6668, 0.1669, 0.5552], ["Ga", 0.8338, 0.4998, 0.5559], ["Ga", 0.9999, 0.8326, 0.5558], ["Ga", 0.001, 0.3341, 0.5559], ["N", 0.0, 0.5, 0.5417], ["N", 0.1667, 0.8333, 0.5417], ["N", 0.0, 0.0, 0.5417], ["N", 0.1667, 0.3333, 0.5417], ["N", 0.3333, 0.6667, 0.5417], ["N", 0.3333, 0.1667, 0.5417], ["N", 0.5, 0.5, 0.5417], ["N", 0.6667, 0.8333, 0.5417], ["N", 0.5, 0.0, 0.5417], ["N", 0.6667, 0.3333, 0.5417], ["N", 0.8333, 0.6667, 0.5417], ["N", 0.8333, 0.1667, 0.5417], ["Ga", 0.0, 0.5, 0.499], ["Ga", 0.1667, 0.8333, 0.499], ["Ga", 0.0, 0.0, 0.499], ["Ga", 0.1667, 0.3333, 0.499], ["Ga", 0.3333, 0.6667, 0.499], ["Ga", 0.3333, 0.1667, 0.499], ["Ga", 0.5, 0.5, 0.499], ["Ga", 0.6667, 0.8333, 0.499], ["Ga", 0.5, 0.0, 0.499], ["Ga", 0.6667, 0.3333, 0.499], ["Ga", 0.8333, 0.6667, 0.499], ["Ga", 0.8333, 0.1667, 0.499], ["N", 0.1667, 0.6667, 0.485], ["N", 0.3333, 1.0, 0.485], ["N", 0.1667, 0.1667, 0.485], ["N", 0.3333, 0.5, 0.485], ["N", 0.5, 0.8333, 0.485], ["N", 0.5, 0.3333, 0.485], ["N", 0.6667, 0.6667, 0.485], ["N", 0.8333, 1.0, 0.485], ["N", 0.6667, 0.1667, 0.485], ["N", 0.8333, 0.5, 0.485], ["N", 0.0, 0.8333, 0.485], ["N", 1.0, 0.3333, 0.485], ["Ga", 0.1667, 0.6667, 0.4423], ["Ga", 0.3333, 1.0, 0.4423], ["Ga", 0.1667, 0.1667, 0.4423], ["Ga", 0.3333, 0.5, 0.4423], ["Ga", 0.5, 0.8333, 0.4423], ["Ga", 0.5, 0.3333, 0.4423], ["Ga", 0.6667, 0.6667, 0.4423], ["Ga", 0.8333, 1.0, 0.4423], ["Ga", 0.6667, 0.1667, 0.4423], ["Ga", 0.8333, 0.5, 0.4423], ["Ga", 0.0, 0.8333, 0.4423], ["Ga", 1.0, 0.3333, 0.4423], ["N", 0.0, 0.5, 0.4283], ["N", 0.1667, 0.8333, 0.4283], ["N", 0.0, 0.0, 0.4283], ["N", 0.1667, 0.3333, 0.4283], ["N", 0.3333, 0.6667, 0.4283], ["N", 0.3333, 0.1667, 0.4283], ["N", 0.5, 0.5, 0.4283], ["N", 0.6667, 0.8333, 0.4283], ["N", 0.5, 0.0, 0.4283], ["N", 0.6667, 0.3333, 0.4283], ["N", 0.8333, 0.6667, 0.4283], ["N", 0.8333, 0.1667, 0.4283], ["Ga", 0.0, 0.5, 0.3856], ["Ga", 0.1667, 0.8333, 0.3856], ["Ga", 0.0, 0.0, 0.3856], ["Ga", 0.1667, 0.3333, 0.3856], ["Ga", 0.3333, 0.6667, 0.3856], ["Ga", 0.3333, 0.1667, 0.3856], ["Ga", 0.5, 0.5, 0.3856], ["Ga", 0.6667, 0.8333, 0.3856], ["Ga", 0.5, 0.0, 0.3856], ["Ga", 0.6667, 0.3333, 0.3856], ["Ga", 0.8333, 0.6667, 0.3856], ["Ga", 0.8333, 0.1667, 0.3856], ["N", 0.1667, 0.6667, 0.3716], ["N", 0.3333, 1.0, 0.3716], ["N", 0.1667, 0.1667, 0.3716], ["N", 0.3333, 0.5, 0.3716], ["N", 0.5, 0.8333, 0.3716], ["N", 0.5, 0.3333, 0.3716], ["N", 0.6667, 0.6667, 0.3716], ["N", 0.8333, 1.0, 0.3716], ["N", 0.6667, 0.1667, 0.3716], ["N", 0.8333, 0.5, 0.3716], ["N", 0.0, 0.8333, 0.3716], ["N", 1.0, 0.3333, 0.3716], ["H", 0.3333, 1.0, 0.3494], ["H", 0.1667, 0.1667, 0.3494], ["H", 0.3333, 0.5, 0.3494], ["H", 0.5, 0.8333, 0.3494], ["H", 0.6667, 0.6667, 0.3494], ["H", 0.6667, 0.1667, 0.3494], ["H", 0.8333, 0.5, 0.3494], ["H", 0.0, 0.8333, 0.3494], ["H", 1.0, 0.3333, 0.3494], ["Ga", 0.998, 0.5056, 0.9984], ["Ga", 0.1688, 0.8365, 0.001], ["Ga", 0.0019, 0.0029, 0.9995], ["Ga", 0.1656, 0.3356, 0.9993], ["Ga", 0.3378, 0.6686, 0.9995], ["Ga", 0.3341, 0.1697, 0.0005], ["Ga", 0.5019, 0.5048, 0.9971], ["Ga", 0.6736, 0.8367, 0.0021], ["Ga", 0.5012, 0.0025, 0.0002], ["Ga", 0.6662, 0.3414, 0.9996], ["Ga", 0.8368, 0.6719, 0.0012], ["Ga", 0.8297, 0.1672, 0.9992], ["N", 0.1691, 0.6679, 0.013], ["N", 0.3348, 0.0032, 0.014], ["N", 0.166, 0.1688, 0.0139], ["N", 0.3341, 0.5006, 0.0133], ["N", 0.5041, 0.8363, 0.0143], ["N", 0.4987, 0.3378, 0.0135], ["N", 0.6674, 0.666, 0.0145], ["N", 0.8378, 0.0062, 0.0142], ["N", 0.6666, 0.1728, 0.0133], ["N", 0.8342, 0.5045, 0.0147], ["N", 0.0025, 0.8377, 0.0144], ["N", 0.9979, 0.3368, 0.0121], ["Ga", 0.167, 0.6662, 0.0562], ["Ga", 0.3338, 0.0007, 0.0567], ["Ga", 0.1665, 0.1669, 0.0565], ["Ga", 0.334, 0.5, 0.056], ["Ga", 0.5003, 0.8335, 0.0567], ["Ga", 0.5001, 0.3346, 0.0562], ["Ga", 0.6661, 0.6655, 0.0568], ["Ga", 0.8344, 0.0012, 0.0568], ["Ga", 0.6668, 0.1678, 0.0563], ["Ga", 0.8336, 0.5004, 0.0568], ["Ga", 0.0002, 0.834, 0.0569], ["Ga", 0.9998, 0.334, 0.0558], ["N", 0.0, 0.5, 0.0706], ["N", 0.1667, 0.8333, 0.0706], ["N", 0.0, 0.0, 0.0706], ["N", 0.1667, 0.3333, 0.0706], ["N", 0.3333, 0.6667, 0.0706], ["N", 0.3333, 0.1667, 0.0706], ["N", 0.5, 0.5, 0.0706], ["N", 0.6667, 0.8333, 0.0706], ["N", 0.5, 0.0, 0.0706], ["N", 0.6667, 0.3333, 0.0706], ["N", 0.8333, 0.6667, 0.0706], ["N", 0.8333, 0.1667, 0.0706], ["Ga", 0.0, 0.5, 0.1134], ["Ga", 0.1667, 0.8333, 0.1134], ["Ga", 0.0, 0.0, 0.1134], ["Ga", 0.1667, 0.3333, 0.1134], ["Ga", 0.3333, 0.6667, 0.1134], ["Ga", 0.3333, 0.1667, 0.1134], ["Ga", 0.5, 0.5, 0.1134], ["Ga", 0.6667, 0.8333, 0.1134], ["Ga", 0.5, 0.0, 0.1134], ["Ga", 0.6667, 0.3333, 0.1134], ["Ga", 0.8333, 0.6667, 0.1134], ["Ga", 0.8333, 0.1667, 0.1134], ["N", 0.1667, 0.6667, 0.1273], ["N", 0.3333, 1.0, 0.1273], ["N", 0.1667, 0.1667, 0.1273], ["N", 0.3333, 0.5, 0.1273], ["N", 0.5, 0.8333, 0.1273], ["N", 0.5, 0.3333, 0.1273], ["N", 0.6667, 0.6667, 0.1273], ["N", 0.8333, 1.0, 0.1273], ["N", 0.6667, 0.1667, 0.1273], ["N", 0.8333, 0.5, 0.1273], ["N", 0.0, 0.8333, 0.1273], ["N", 1.0, 0.3333, 0.1273], ["Ga", 0.1667, 0.6667, 0.17], ["Ga", 0.3333, 1.0, 0.17], ["Ga", 0.1667, 0.1667, 0.17], ["Ga", 0.3333, 0.5, 0.17], ["Ga", 0.5, 0.8333, 0.17], ["Ga", 0.5, 0.3333, 0.17], ["Ga", 0.6667, 0.6667, 0.17], ["Ga", 0.8333, 1.0, 0.17], ["Ga", 0.6667, 0.1667, 0.17], ["Ga", 0.8333, 0.5, 0.17], ["Ga", 0.0, 0.8333, 0.17], ["Ga", 1.0, 0.3333, 0.17], ["N", 0.0, 0.5, 0.184], ["N", 0.1667, 0.8333, 0.184], ["N", 0.0, 0.0, 0.184], ["N", 0.1667, 0.3333, 0.184], ["N", 0.3333, 0.6667, 0.184], ["N", 0.3333, 0.1667, 0.184], ["N", 0.5, 0.5, 0.184], ["N", 0.6667, 0.8333, 0.184], ["N", 0.5, 0.0, 0.184], ["N", 0.6667, 0.3333, 0.184], ["N", 0.8333, 0.6667, 0.184], ["N", 0.8333, 0.1667, 0.184], ["Ga", 0.0, 0.5, 0.2267], ["Ga", 0.1667, 0.8333, 0.2267], ["Ga", 0.0, 0.0, 0.2267], ["Ga", 0.1667, 0.3333, 0.2267], ["Ga", 0.3333, 0.6667, 0.2267], ["Ga", 0.3333, 0.1667, 0.2267], ["Ga", 0.5, 0.5, 0.2267], ["Ga", 0.6667, 0.8333, 0.2267], ["Ga", 0.5, 0.0, 0.2267], ["Ga", 0.6667, 0.3333, 0.2267], ["Ga", 0.8333, 0.6667, 0.2267], ["Ga", 0.8333, 0.1667, 0.2267], ["N", 0.1667, 0.6667, 0.2407], ["N", 0.3333, 1.0, 0.2407], ["N", 0.1667, 0.1667, 0.2407], ["N", 0.3333, 0.5, 0.2407], ["N", 0.5, 0.8333, 0.2407], ["N", 0.5, 0.3333, 0.2407], ["N", 0.6667, 0.6667, 0.2407], ["N", 0.8333, 1.0, 0.2407], ["N", 0.6667, 0.1667, 0.2407], ["N", 0.8333, 0.5, 0.2407], ["N", 0.0, 0.8333, 0.2407], ["N", 1.0, 0.3333, 0.2407], ["H", 0.3333, 1.0, 0.2629], ["H", 0.1667, 0.1667, 0.2629], ["H", 0.3333, 0.5, 0.2629], ["H", 0.5, 0.8333, 0.2629], ["H", 0.6667, 0.6667, 0.2629], ["H", 0.6667, 0.1667, 0.2629], ["H", 0.8333, 0.5, 0.2629], ["H", 0.0, 0.8333, 0.2629], ["H", 1.0, 0.3333, 0.2629], ["Sc", 0.9873, 0.1719, 0.932], ["Sc", 0.4228, 0.3499, 0.7423], ["O", 0.3347, 0.6403, 0.878], ["O", 0.6962, 0.6702, 0.7031], ["O", 0.3285, 0.4388, 0.7173], ["O", 0.5236, 0.7998, 0.6974], ["Al", 0.7861, 0.4482, 0.7393], ["O", 0.7324, 0.8825, 0.8138], ["O", 0.5439, 0.3622, 0.8157], ["O", 0.6758, 0.3806, 0.9601], ["Al", 0.7016, 0.4772, 0.7965], ["N", 0.545, 0.8503, 0.9185], ["O", 0.3314, 0.0025, 0.6985], ["O", 0.8138, 0.6539, 0.6525], ["O", 0.163, 0.3219, 0.9587], ["O", 0.809, 0.151, 0.9581], ["O", 0.3343, 0.6726, 0.6527], ["Sc", 0.8152, 0.3584, 0.9328], ["O", 0.6773, 0.1664, 0.9124], ["Al", 0.4851, 0.0391, 0.8232], ["O", 0.1468, 0.6738, 0.9175], ["O", 0.1902, 0.8209, 0.8614], ["O", 0.1561, 0.304, 0.6534], ["Sc", 0.5, 0.1596, 0.678], ["Sc", 0.3481, 0.828, 0.9329], ["O", 0.8392, 0.3325, 0.7544], ["N", 0.7905, 0.6659, 0.7977], ["Al", 0.2, 0.4247, 0.7965], ["O", 0.9216, 0.6209, 0.7447], ["Al", 0.0186, 0.6892, 0.9399], ["O", 0.4803, 0.7131, 0.7544], ["Al", 0.7068, 0.5825, 0.8822], ["O", 0.0462, 0.8508, 0.7015], ["O", 0.8483, 0.9788, 0.9134], ["Sc", 0.6572, 0.4995, 0.6785], ["Sc", 0.7829, 0.1544, 0.732], ["O", 0.6738, 0.9969, 0.8627], ["O", 0.1386, 0.5017, 0.7692], ["O", 0.6178, 0.6654, 0.8562], ["O", 0.9704, 0.5235, 0.9589], ["Al", 0.1845, 0.9855, 0.6753], ["O", 0.5119, 0.4314, 0.8838], ["Sc", 0.3299, 0.3336, 0.9394], ["O", 0.6707, 0.3287, 0.6528], ["O", 0.977, 0.3365, 0.9141], ["O", 0.3119, 0.3722, 0.7794], ["Sc", 0.8614, 0.8151, 0.6796], ["O", 0.6353, 0.4202, 0.759], ["Al", 0.0868, 0.7435, 0.7276], ["Al", 0.9566, 0.397, 0.7845], ["Al", 0.9182, 0.7535, 0.769], ["O", 0.8216, 0.2638, 0.855], ["O", 0.1541, 0.1292, 0.6989], ["Al", 0.3124, 0.0011, 0.8739], ["O", 0.8726, 0.7504, 0.8598], ["O", 0.3188, 0.2717, 0.8467], ["Sc", 0.181, 0.0083, 0.9343], ["N", 0.1188, 0.8619, 0.76], ["Al", 0.8483, 0.8451, 0.9377], ["O", 0.5008, 0.9932, 0.9604], ["Al", 0.6611, 0.1407, 0.8748], ["Al", 0.0405, 0.8373, 0.8753], ["Sc", 0.3218, 0.3321, 0.6791], ["Al", 0.7562, 0.7458, 0.8288], ["Sc", 0.2654, 0.6965, 0.8436], ["O", 0.3216, 0.9814, 0.9114], ["O", 0.4125, 0.8535, 0.8204], ["Al", 0.8613, 0.4357, 0.8448], ["O", 0.9984, 0.9933, 0.9583], ["Sc", 0.3917, 0.5094, 0.8593], ["O", 0.6972, 0.8276, 0.9622], ["Al", 0.0213, 0.3161, 0.85], ["Sc", 0.5553, 0.881, 0.7858], ["Sc", 0.4169, 0.8976, 0.7168], ["Sc", 0.0848, 0.0032, 0.7358], ["Al", 0.4946, 0.6795, 0.6674], ["O", 0.0059, 0.8218, 0.9147], ["N", 0.5149, 0.5237, 0.9542], ["O", 0.7029, 0.6944, 0.914], ["O", 0.6433, 0.0799, 0.8056], ["Sc", 0.2899, 0.5801, 0.7374], ["O", 0.9372, 0.2661, 0.7026], ["O", 0.6209, 0.0965, 0.7041], ["O", 0.7828, 0.4326, 0.7018], ["N", 0.0151, 0.3056, 0.8092], ["Sc", 0.6663, 0.9865, 0.672], ["O", 0.3235, 0.1466, 0.6536], ["Al", 0.1575, 0.1857, 0.871], ["O", 0.3044, 0.5481, 0.8231], ["O", 0.0416, 0.5055, 0.8563], ["Sc", 0.998, 0.1513, 0.6779], ["O", 0.37, 0.6813, 0.9596], ["O", 0.1634, 0.8365, 0.9603], ["O", 0.1592, 0.0216, 0.8701], ["O", 0.8503, 0.4477, 0.8059], ["O", 0.0154, 0.9811, 0.6531], ["O", 0.1749, 0.1861, 0.9115], ["O", 0.8837, 0.8694, 0.7475], ["O", 0.1778, 0.8293, 0.6533], ["Sc", 0.8657, 0.3562, 0.6741], ["Sc", 0.6753, 0.8507, 0.8879], ["Al", 0.5348, 0.7061, 0.9442], ["O", 0.8494, 0.6888, 0.9593], ["Al", 0.2986, 0.9879, 0.7703], ["N", 0.2124, 0.6977, 0.7102], ["O", 0.9892, 0.1375, 0.8546], ["O", 0.7015, 0.9779, 0.753], ["O", 0.8224, 0.9736, 0.6968], ["O", 0.1787, 0.3694, 0.8725], ["Al", 0.6893, 0.5386, 0.9424], ["Al", 0.6458, 0.0274, 0.9377], ["Al", 0.1868, 0.6809, 0.6694], ["O", 0.7218, 0.454, 0.8572], ["O", 0.3013, 0.1472, 0.7568], ["O", 0.486, 0.3219, 0.7008], ["O", 0.3208, 0.1727, 0.9598], ["O", 0.785, 0.5142, 0.9124], ["N", 0.4954, 0.1316, 0.8588], ["N", 0.4843, 0.5105, 0.6567], ["Al", 0.5255, 0.3228, 0.8555], ["O", 0.8354, 0.1638, 0.6514], ["O", 0.3521, 0.0586, 0.8055], ["Sc", 0.1359, 0.5125, 0.8979], ["O", 0.4187, 0.9377, 0.7585], ["Sc", 0.8067, 0.0754, 0.8277], ["Sc", 0.3441, 0.2392, 0.8047], ["Sc", 0.6768, 0.8074, 0.7314], ["O", 0.5213, 0.0169, 0.651], ["O", 0.651, 0.8164, 0.6494], ["O", 0.0314, 0.525, 0.6542]]}, "structure_after_r2scan": {"lattice_angstrom": [[9.567, 5.524, 0.0], [-9.567, 5.524, 0.0], [0.0, 0.0, 45.822]], "sites_fractional": [["Ga", 0.004, 0.5029, 0.6129], ["Ga", 0.1671, 0.8324, 0.6128], ["Ga", 0.0022, 0.9949, 0.6128], ["Ga", 0.1649, 0.3296, 0.6137], ["Ga", 0.3323, 0.6648, 0.6114], ["Ga", 0.331, 0.1628, 0.613], ["Ga", 0.4965, 0.4991, 0.6156], ["Ga", 0.6653, 0.8276, 0.6095], ["Ga", 0.4995, 0.9985, 0.6116], ["Ga", 0.6652, 0.3297, 0.6124], ["Ga", 0.8302, 0.6618, 0.6128], ["Ga", 0.8323, 0.1643, 0.611], ["N", 0.1674, 0.6671, 0.5983], ["N", 0.3323, 0.9982, 0.5983], ["N", 0.1656, 0.1636, 0.5986], ["N", 0.3301, 0.4966, 0.5989], ["N", 0.4985, 0.8313, 0.5976], ["N", 0.4979, 0.3322, 0.5998], ["N", 0.6639, 0.6601, 0.5978], ["N", 0.8355, 0.9973, 0.5986], ["N", 0.6667, 0.1653, 0.5975], ["N", 0.8344, 0.4971, 0.5991], ["N", 0.9989, 0.828, 0.5987], ["N", 0.0004, 0.3338, 0.5991], ["Ga", 0.1668, 0.667, 0.5556], ["Ga", 0.3331, 0.0, 0.5558], ["Ga", 0.1668, 0.1665, 0.556], ["Ga", 0.3333, 0.4992, 0.5562], ["Ga", 0.4995, 0.8333, 0.5552], ["Ga", 0.4995, 0.3337, 0.5566], ["Ga", 0.6659, 0.6646, 0.5557], ["Ga", 0.8343, 0.9999, 0.5556], ["Ga", 0.6666, 0.1668, 0.5554], ["Ga", 0.8336, 0.4997, 0.5561], ["Ga", 0.9998, 0.8325, 0.556], ["Ga", 0.0009, 0.3341, 0.5561], ["N", 0.0, 0.5, 0.5417], ["N", 0.1667, 0.8333, 0.5417], ["N", 0.0, 0.0, 0.5417], ["N", 0.1667, 0.3333, 0.5417], ["N", 0.3333, 0.6667, 0.5417], ["N", 0.3333, 0.1667, 0.5417], ["N", 0.5, 0.5, 0.5417], ["N", 0.6667, 0.8333, 0.5417], ["N", 0.5, 0.0, 0.5417], ["N", 0.6667, 0.3333, 0.5417], ["N", 0.8333, 0.6667, 0.5417], ["N", 0.8333, 0.1667, 0.5417], ["Ga", 0.0, 0.5, 0.499], ["Ga", 0.1667, 0.8333, 0.499], ["Ga", 0.0, 0.0, 0.499], ["Ga", 0.1667, 0.3333, 0.499], ["Ga", 0.3333, 0.6667, 0.499], ["Ga", 0.3333, 0.1667, 0.499], ["Ga", 0.5, 0.5, 0.499], ["Ga", 0.6667, 0.8333, 0.499], ["Ga", 0.5, 0.0, 0.499], ["Ga", 0.6667, 0.3333, 0.499], ["Ga", 0.8333, 0.6667, 0.499], ["Ga", 0.8333, 0.1667, 0.499], ["N", 0.1667, 0.6667, 0.485], ["N", 0.3333, 1.0, 0.485], ["N", 0.1667, 0.1667, 0.485], ["N", 0.3333, 0.5, 0.485], ["N", 0.5, 0.8333, 0.485], ["N", 0.5, 0.3333, 0.485], ["N", 0.6667, 0.6667, 0.485], ["N", 0.8333, 1.0, 0.485], ["N", 0.6667, 0.1667, 0.485], ["N", 0.8333, 0.5, 0.485], ["N", 0.0, 0.8333, 0.485], ["N", 1.0, 0.3333, 0.485], ["Ga", 0.1667, 0.6667, 0.4423], ["Ga", 0.3333, 1.0, 0.4423], ["Ga", 0.1667, 0.1667, 0.4423], ["Ga", 0.3333, 0.5, 0.4423], ["Ga", 0.5, 0.8333, 0.4423], ["Ga", 0.5, 0.3333, 0.4423], ["Ga", 0.6667, 0.6667, 0.4423], ["Ga", 0.8333, 1.0, 0.4423], ["Ga", 0.6667, 0.1667, 0.4423], ["Ga", 0.8333, 0.5, 0.4423], ["Ga", 0.0, 0.8333, 0.4423], ["Ga", 1.0, 0.3333, 0.4423], ["N", 0.0, 0.5, 0.4283], ["N", 0.1667, 0.8333, 0.4283], ["N", 0.0, 0.0, 0.4283], ["N", 0.1667, 0.3333, 0.4283], ["N", 0.3333, 0.6667, 0.4283], ["N", 0.3333, 0.1667, 0.4283], ["N", 0.5, 0.5, 0.4283], ["N", 0.6667, 0.8333, 0.4283], ["N", 0.5, 0.0, 0.4283], ["N", 0.6667, 0.3333, 0.4283], ["N", 0.8333, 0.6667, 0.4283], ["N", 0.8333, 0.1667, 0.4283], ["Ga", 0.0, 0.5, 0.3856], ["Ga", 0.1667, 0.8333, 0.3856], ["Ga", 0.0, 0.0, 0.3856], ["Ga", 0.1667, 0.3333, 0.3856], ["Ga", 0.3333, 0.6667, 0.3856], ["Ga", 0.3333, 0.1667, 0.3856], ["Ga", 0.5, 0.5, 0.3856], ["Ga", 0.6667, 0.8333, 0.3856], ["Ga", 0.5, 0.0, 0.3856], ["Ga", 0.6667, 0.3333, 0.3856], ["Ga", 0.8333, 0.6667, 0.3856], ["Ga", 0.8333, 0.1667, 0.3856], ["N", 0.1667, 0.6667, 0.3716], ["N", 0.3333, 1.0, 0.3716], ["N", 0.1667, 0.1667, 0.3716], ["N", 0.3333, 0.5, 0.3716], ["N", 0.5, 0.8333, 0.3716], ["N", 0.5, 0.3333, 0.3716], ["N", 0.6667, 0.6667, 0.3716], ["N", 0.8333, 1.0, 0.3716], ["N", 0.6667, 0.1667, 0.3716], ["N", 0.8333, 0.5, 0.3716], ["N", 0.0, 0.8333, 0.3716], ["N", 1.0, 0.3333, 0.3716], ["H", 0.3333, 1.0, 0.3494], ["H", 0.1667, 0.1667, 0.3494], ["H", 0.3333, 0.5, 0.3494], ["H", 0.5, 0.8333, 0.3494], ["H", 0.6667, 0.6667, 0.3494], ["H", 0.6667, 0.1667, 0.3494], ["H", 0.8333, 0.5, 0.3494], ["H", 0.0, 0.8333, 0.3494], ["H", 1.0, 0.3333, 0.3494], ["Ga", 0.9976, 0.505, 0.9984], ["Ga", 0.1685, 0.836, 0.001], ["Ga", 0.0017, 0.0022, 0.9995], ["Ga", 0.1656, 0.3349, 0.9992], ["Ga", 0.3377, 0.6683, 0.9995], ["Ga", 0.3337, 0.1692, 0.0004], ["Ga", 0.501, 0.5038, 0.9972], ["Ga", 0.673, 0.8358, 0.002], ["Ga", 0.5011, 0.0019, 0.0002], ["Ga", 0.666, 0.3408, 0.9997], ["Ga", 0.8361, 0.671, 0.0012], ["Ga", 0.8295, 0.1661, 0.9993], ["N", 0.1691, 0.6677, 0.013], ["N", 0.3348, 0.0028, 0.0139], ["N", 0.1658, 0.1682, 0.0139], ["N", 0.3335, 0.5001, 0.0133], ["N", 0.504, 0.8359, 0.0144], ["N", 0.4984, 0.3369, 0.0136], ["N", 0.6671, 0.6655, 0.0145], ["N", 0.8375, 0.0052, 0.0142], ["N", 0.6667, 0.1723, 0.0133], ["N", 0.8341, 0.5042, 0.0147], ["N", 0.002, 0.8369, 0.0144], ["N", 0.9977, 0.3361, 0.012], ["Ga", 0.167, 0.6662, 0.0561], ["Ga", 0.3338, 0.0007, 0.0566], ["Ga", 0.1664, 0.1669, 0.0564], ["Ga", 0.3339, 0.4999, 0.056], ["Ga", 0.5003, 0.8335, 0.0566], ["Ga", 0.5, 0.3345, 0.0561], ["Ga", 0.6661, 0.6654, 0.0567], ["Ga", 0.8344, 0.0011, 0.0567], ["Ga", 0.6668, 0.1678, 0.0562], ["Ga", 0.8335, 0.5005, 0.0567], ["Ga", 0.0, 0.8339, 0.0568], ["Ga", 0.9998, 0.334, 0.0557], ["N", 0.0, 0.5, 0.0706], ["N", 0.1667, 0.8333, 0.0706], ["N", 0.0, 0.0, 0.0706], ["N", 0.1667, 0.3333, 0.0706], ["N", 0.3333, 0.6667, 0.0706], ["N", 0.3333, 0.1667, 0.0706], ["N", 0.5, 0.5, 0.0706], ["N", 0.6667, 0.8333, 0.0706], ["N", 0.5, 0.0, 0.0706], ["N", 0.6667, 0.3333, 0.0706], ["N", 0.8333, 0.6667, 0.0706], ["N", 0.8333, 0.1667, 0.0706], ["Ga", 0.0, 0.5, 0.1134], ["Ga", 0.1667, 0.8333, 0.1134], ["Ga", 0.0, 0.0, 0.1134], ["Ga", 0.1667, 0.3333, 0.1134], ["Ga", 0.3333, 0.6667, 0.1134], ["Ga", 0.3333, 0.1667, 0.1134], ["Ga", 0.5, 0.5, 0.1134], ["Ga", 0.6667, 0.8333, 0.1134], ["Ga", 0.5, 0.0, 0.1134], ["Ga", 0.6667, 0.3333, 0.1134], ["Ga", 0.8333, 0.6667, 0.1134], ["Ga", 0.8333, 0.1667, 0.1134], ["N", 0.1667, 0.6667, 0.1273], ["N", 0.3333, 1.0, 0.1273], ["N", 0.1667, 0.1667, 0.1273], ["N", 0.3333, 0.5, 0.1273], ["N", 0.5, 0.8333, 0.1273], ["N", 0.5, 0.3333, 0.1273], ["N", 0.6667, 0.6667, 0.1273], ["N", 0.8333, 1.0, 0.1273], ["N", 0.6667, 0.1667, 0.1273], ["N", 0.8333, 0.5, 0.1273], ["N", 0.0, 0.8333, 0.1273], ["N", 1.0, 0.3333, 0.1273], ["Ga", 0.1667, 0.6667, 0.17], ["Ga", 0.3333, 1.0, 0.17], ["Ga", 0.1667, 0.1667, 0.17], ["Ga", 0.3333, 0.5, 0.17], ["Ga", 0.5, 0.8333, 0.17], ["Ga", 0.5, 0.3333, 0.17], ["Ga", 0.6667, 0.6667, 0.17], ["Ga", 0.8333, 1.0, 0.17], ["Ga", 0.6667, 0.1667, 0.17], ["Ga", 0.8333, 0.5, 0.17], ["Ga", 0.0, 0.8333, 0.17], ["Ga", 1.0, 0.3333, 0.17], ["N", 0.0, 0.5, 0.184], ["N", 0.1667, 0.8333, 0.184], ["N", 0.0, 0.0, 0.184], ["N", 0.1667, 0.3333, 0.184], ["N", 0.3333, 0.6667, 0.184], ["N", 0.3333, 0.1667, 0.184], ["N", 0.5, 0.5, 0.184], ["N", 0.6667, 0.8333, 0.184], ["N", 0.5, 0.0, 0.184], ["N", 0.6667, 0.3333, 0.184], ["N", 0.8333, 0.6667, 0.184], ["N", 0.8333, 0.1667, 0.184], ["Ga", 0.0, 0.5, 0.2267], ["Ga", 0.1667, 0.8333, 0.2267], ["Ga", 0.0, 0.0, 0.2267], ["Ga", 0.1667, 0.3333, 0.2267], ["Ga", 0.3333, 0.6667, 0.2267], ["Ga", 0.3333, 0.1667, 0.2267], ["Ga", 0.5, 0.5, 0.2267], ["Ga", 0.6667, 0.8333, 0.2267], ["Ga", 0.5, 0.0, 0.2267], ["Ga", 0.6667, 0.3333, 0.2267], ["Ga", 0.8333, 0.6667, 0.2267], ["Ga", 0.8333, 0.1667, 0.2267], ["N", 0.1667, 0.6667, 0.2407], ["N", 0.3333, 1.0, 0.2407], ["N", 0.1667, 0.1667, 0.2407], ["N", 0.3333, 0.5, 0.2407], ["N", 0.5, 0.8333, 0.2407], ["N", 0.5, 0.3333, 0.2407], ["N", 0.6667, 0.6667, 0.2407], ["N", 0.8333, 1.0, 0.2407], ["N", 0.6667, 0.1667, 0.2407], ["N", 0.8333, 0.5, 0.2407], ["N", 0.0, 0.8333, 0.2407], ["N", 1.0, 0.3333, 0.2407], ["H", 0.3333, 1.0, 0.2629], ["H", 0.1667, 0.1667, 0.2629], ["H", 0.3333, 0.5, 0.2629], ["H", 0.5, 0.8333, 0.2629], ["H", 0.6667, 0.6667, 0.2629], ["H", 0.6667, 0.1667, 0.2629], ["H", 0.8333, 0.5, 0.2629], ["H", 0.0, 0.8333, 0.2629], ["H", 1.0, 0.3333, 0.2629], ["Sc", 0.9861, 0.1704, 0.9317], ["Sc", 0.4213, 0.3475, 0.7424], ["O", 0.332, 0.6373, 0.878], ["O", 0.6993, 0.6674, 0.7042], ["O", 0.3281, 0.4377, 0.7176], ["O", 0.5209, 0.7955, 0.6979], ["Al", 0.7843, 0.4463, 0.7397], ["O", 0.7303, 0.8807, 0.8143], ["O", 0.5417, 0.361, 0.8161], ["O", 0.6757, 0.3804, 0.9603], ["Al", 0.6994, 0.4754, 0.7968], ["N", 0.5438, 0.8484, 0.9185], ["O", 0.3284, 0.0015, 0.6992], ["O", 0.8113, 0.6517, 0.6528], ["O", 0.1631, 0.3195, 0.9587], ["O", 0.8089, 0.1481, 0.9582], ["O", 0.3312, 0.6718, 0.6529], ["Sc", 0.8131, 0.3578, 0.9325], ["O", 0.6767, 0.1642, 0.9126], ["Al", 0.484, 0.0377, 0.8233], ["O", 0.1458, 0.6725, 0.9177], ["O", 0.188, 0.8181, 0.8618], ["O", 0.1528, 0.3015, 0.6537], ["Sc", 0.4971, 0.1576, 0.6784], ["Sc", 0.3478, 0.8268, 0.9326], ["O", 0.8375, 0.3308, 0.7548], ["N", 0.7888, 0.6639, 0.798], ["Al", 0.1978, 0.4223, 0.7965], ["O", 0.9186, 0.6194, 0.7448], ["Al", 0.0185, 0.6886, 0.94], ["O", 0.4805, 0.7109, 0.755], ["Al", 0.7036, 0.5799, 0.8822], ["O", 0.0453, 0.8494, 0.702], ["O", 0.8467, 0.9767, 0.9137], ["Sc", 0.6555, 0.4979, 0.6791], ["Sc", 0.7772, 0.1524, 0.7324], ["O", 0.6725, 0.9957, 0.863], ["O", 0.1374, 0.5008, 0.7693], ["O", 0.6152, 0.6622, 0.8564], ["O", 0.9694, 0.5229, 0.959], ["Al", 0.1823, 0.9838, 0.6756], ["O", 0.5089, 0.428, 0.8843], ["Sc", 0.3292, 0.3321, 0.9388], ["O", 0.6685, 0.327, 0.6531], ["O", 0.9757, 0.3361, 0.9144], ["O", 0.3098, 0.3701, 0.7796], ["Sc", 0.8605, 0.8123, 0.6801], ["O", 0.6329, 0.4172, 0.7593], ["Al", 0.0845, 0.741, 0.7281], ["Al", 0.955, 0.3955, 0.7848], ["Al", 0.9164, 0.7517, 0.7693], ["O", 0.8196, 0.262, 0.8554], ["O", 0.1514, 0.1272, 0.6992], ["Al", 0.3104, 0.9986, 0.8738], ["O", 0.869, 0.7482, 0.8605], ["O", 0.3159, 0.2692, 0.8469], ["Sc", 0.1799, 0.0074, 0.9342], ["N", 0.1178, 0.8589, 0.7606], ["Al", 0.8475, 0.8431, 0.9378], ["O", 0.5015, 0.9914, 0.9604], ["Al", 0.6596, 0.1389, 0.875], ["Al", 0.038, 0.8343, 0.8756], ["Sc", 0.3192, 0.3306, 0.6795], ["Al", 0.7543, 0.7435, 0.829], ["Sc", 0.2629, 0.6943, 0.8434], ["O", 0.3207, 0.9802, 0.9114], ["O", 0.4118, 0.8521, 0.8207], ["Al", 0.8585, 0.4331, 0.8449], ["O", 0.9974, 0.9917, 0.9584], ["Sc", 0.3882, 0.5063, 0.8592], ["O", 0.6967, 0.8266, 0.9623], ["Al", 0.0199, 0.3142, 0.8503], ["Sc", 0.5543, 0.8787, 0.7862], ["Sc", 0.415, 0.8958, 0.717], ["Sc", 0.0855, 0.0019, 0.7362], ["Al", 0.4901, 0.6775, 0.6675], ["O", 0.0039, 0.8201, 0.915], ["N", 0.5135, 0.5222, 0.9546], ["O", 0.7001, 0.6918, 0.9144], ["O", 0.6419, 0.0786, 0.8057], ["Sc", 0.2903, 0.5789, 0.7377], ["O", 0.9326, 0.2617, 0.703], ["O", 0.6159, 0.0921, 0.7043], ["O", 0.7768, 0.4246, 0.7024], ["N", 0.0139, 0.3042, 0.8095], ["Sc", 0.6626, 0.9829, 0.6724], ["O", 0.321, 0.1443, 0.654], ["Al", 0.1552, 0.1831, 0.8711], ["O", 0.3008, 0.5445, 0.8234], ["O", 0.0386, 0.5025, 0.8566], ["Sc", 0.9946, 0.1481, 0.6782], ["O", 0.3711, 0.6818, 0.9597], ["O", 0.1626, 0.836, 0.9604], ["O", 0.1568, 0.0188, 0.8706], ["O", 0.8476, 0.4447, 0.8062], ["O", 0.0134, 0.9788, 0.6535], ["O", 0.1734, 0.1836, 0.9116], ["O", 0.885, 0.871, 0.7484], ["O", 0.1755, 0.8282, 0.6536], ["Sc", 0.8627, 0.3528, 0.6743], ["Sc", 0.6743, 0.8486, 0.8876], ["Al", 0.535, 0.7053, 0.9441], ["O", 0.8484, 0.6877, 0.9593], ["Al", 0.2977, 0.9862, 0.7704], ["N", 0.2103, 0.6955, 0.7107], ["O", 0.9865, 0.1356, 0.8553], ["O", 0.6992, 0.9762, 0.7532], ["O", 0.8187, 0.9691, 0.697], ["O", 0.1766, 0.3665, 0.8731], ["Al", 0.6877, 0.5376, 0.9423], ["Al", 0.6461, 0.0252, 0.9377], ["Al", 0.1839, 0.6794, 0.6697], ["O", 0.7192, 0.4514, 0.8575], ["O", 0.2993, 0.1446, 0.7571], ["O", 0.4828, 0.3196, 0.701], ["O", 0.3194, 0.1721, 0.9598], ["O", 0.783, 0.5128, 0.9124], ["N", 0.4938, 0.1293, 0.8591], ["N", 0.4825, 0.5091, 0.6572], ["Al", 0.5236, 0.3204, 0.8558], ["O", 0.8322, 0.1601, 0.6518], ["O", 0.3511, 0.057, 0.8057], ["Sc", 0.1336, 0.511, 0.8977], ["O", 0.4175, 0.9358, 0.7587], ["Sc", 0.8054, 0.0748, 0.8278], ["Sc", 0.3424, 0.2372, 0.8048], ["Sc", 0.6783, 0.8068, 0.7319], ["O", 0.5186, 0.0144, 0.6513], ["O", 0.6467, 0.814, 0.6497], ["O", 0.0286, 0.523, 0.6546]]}, "definitions": "The barrier for holes is the channel's valence edge less the insulator's, and that for electrons is the insulator's conduction edge less the channel's. By our own rule, the glass's valence edge passes over one filled level for every 20 anions, which in oxides usually puts it 0.2 to 0.7 eV under the highest, and with nitrogen can put it further. Its conduction edge passes over up to as many empty levels that are spread over fewer than ten atoms.", "run_times": ["r²SCAN and HSE06 on the channel's crystal (4 atoms): 11 s on 16 vCPUs (Intel Xeon).", "melt, quench and vibrations of the glass with PET-MAD, 6 runs (117 atoms): 1,244 to 2,709 s each on 4 vCPUs (AMD EPYC, Intel Xeon).", "r²SCAN relaxation of the glass in the DFT code, 6 runs (117 atoms): 104 to 461 s each on 16 vCPUs (AMD EPYC, Intel Xeon).", "levels of the glass in the DFT code, once with HSE06 and twice with dielectric-dependent PBE0, 6 runs (117 atoms): 221 to 596 s each on 16 vCPUs (AMD EPYC, Intel Xeon).", "melt and quench of the insulator on the channel with PET-MAD, 10 runs (298 atoms): 1,345 to 2,176 s each on 16 vCPUs (AMD EPYC).", "r²SCAN relaxation of the stack in the DFT code, 10 runs (388 atoms): 337 to 770 s each on 16 vCPUs (Intel Xeon)."]}